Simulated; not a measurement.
{"formula": "Sr5Ag2In", "space_group": "I4/mcm", "property": "relaxed structure and formation energy", "method": {"name": "r²SCAN", "program": "dft", "known_error": "On alloys and other crystals with few anions or none in our tests, it missed measured formation enthalpies by 0.05 eV per atom and volumes by 1.5% on average. Its competing phases and elements may have used any of our builds. Put on one zero, their energies agreed within 0.13 meV per atom in nine of ten, but about one magnetic run in fifty ended in another state."}, "notes": ["A learned potential took the relaxation's first steps, and DFT finished it. No distortion of lower symmetry was looked for, except any that an order of spins or orbitals brings, so the crystal may be unstable against one.", "The hull is built from a list of measured and predicted phases of these elements, in the same method. Most of those were relaxed by a learned potential and then loosely by DFT, which in a few left the potential's cell as it was.", "In our tests the cohesive energies of 22 transition metals missed by 0.4 eV per atom on average, and a compound carries its elements' errors in proportion.", "The states at the Fermi level are averaged over about 0.1 eV.", "A label such as Sr1 counts that element's sites, in the structure's order.", "The formation energy is relative to fcc Sr (ferromagnetic in r²SCAN, unlike the real metal; the moments lower that metal by about 8 meV per Sr atom), fcc Ag and tetragonal In.", "Our list of phases has no other structure of this formula, so none was compared."], "caution": "Some of these results are doubtful; see the notes after them.", "values": {"formation_energy_eV_per_atom": -0.326, "energy_above_hull_meV_per_atom": 0, "cohesive_energy_eV_per_atom": 2.47, "band_gap_eV": 0.0, "states_at_fermi_level_per_eV_per_atom": 0.63, "unenhanced_sommerfeld_coefficient_mJ_per_K2_per_mol_of_atoms": 1.49, "density_g_per_cm3": 4.35, "volume_Å3_per_atom": 36.71, "magnetic_order": "ferromagnetic", "kind_of_order_is_decided_in_this_method": false, "net_moment_μB_per_formula_unit": 0.29, "dimensions_of_bonding": 3, "is_polar": false, "nearest_neighbours_Å": {"Ag–Ag": 2.86, "Sr–Ag": 3.4, "Sr–In": 3.61}, "neighbours": {"Sr1": "4 Ag at 3.44 Å, 8 Sr at 3.91 Å and 2 In at 3.97 Å", "Sr2": "3 Ag (2 at 3.40 and 1 at 3.42 Å), 2 In at 3.61 Å and 4 Sr (3 at 3.91 and 1 at 4.18 Å)", "Ag": "1 Ag at 2.86 Å and 8 Sr (4 at 3.40, 2 at 3.42 and 2 at 3.44 Å)", "In": "10 Sr (8 at 3.61 and 2 at 3.97 Å)"}, "lowest_mixture_of_other_formulas": [{"formula": "Sr28In11", "space_group": "Imm2", "share_of_atoms": 0.443, "formation_energy_eV_per_atom": -0.388, "structure_is_from": "the Materials Project"}, {"formula": "Sr3Ag2", "space_group": "R-3", "share_of_atoms": 0.284, "formation_energy_eV_per_atom": -0.236, "structure_is_from": "the Materials Project"}, {"formula": "SrAg", "space_group": "Pnma", "share_of_atoms": 0.273, "formation_energy_eV_per_atom": -0.289, "structure_is_from": "the Materials Project"}], "energy_above_that_mixture_meV_per_atom": -8}, "structure": {"cell": {"a": 8.601, "c": 15.881}, "sites": [["Sr", "4c", 0, 0, 0], ["Sr", "16l", 0.1718, 0.6718, 0.1426], ["Ag", "8h", 0.3826, 0.8826, 0], ["In", "4a", 0, 0, 0.25]], "relaxed_in": "r²SCAN", "before_relaxation": {"source": "a calculated one from the Alexandria database", "space_group": "I4/mcm", "cell": {"a": 8.635, "c": 15.895}, "sites": [["Sr", "4c", 0, 0, 0], ["Sr", "16l", 0.1702, 0.6702, 0.1432], ["Ag", "8h", 0.3796, 0.8796, 0], ["In", "4a", 0, 0, 0.25]]}}, "notes_on_the_results": {"notes": ["The relaxed crystal is itself among the listed phases, one from Alexandria.", "The magnetic order is undecided, since a rougher run with opposed spins, which are slight within the atomic spheres, ended near or below parallel spins and wasn't followed up. DFT often gives a metal weak moments that the real one lacks, so this one's may not be real."]}, "run_times": {"relaxation_and_ground_state": ["The learned potential PET-MAD, first guess at the structure, which DFT may not use (16 atoms): 11 s on 4 vCPUs (AMD EPYC).", "r²SCAN single point, 3 runs (16 atoms): from 23 s (75 k-points, light settings) to 76 s (4×4×4 k-mesh, spin-polarised, light settings) on 4 vCPUs (Intel Xeon), summing to 2.6 min.", "r²SCAN single point, 7 runs (spin-polarised, light settings): from 11 s (16 atoms, 75 k-points) to 99 s (32 atoms, 32 k-points) on 16 vCPUs, summing to 3.8 min.", "r²SCAN relaxation, 2 runs (16 atoms, spin-polarised): 30 s (144 k-points, 3 steps) and 44 s (75 k-points, 5 steps) on 16 vCPUs (AMD EPYC).", "r²SCAN single point with band energies (16 atoms, 144 k-points, bands at 61 k-points, spin-polarised): 82 s on 16 vCPUs (Intel Xeon).", "Together these used 1.9 vCPU-hours."]}}